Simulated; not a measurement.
{"pair": "Br–Rh", "atomic_numbers": [35, 45], "series": ["Short-range repulsion between Br and another atom", "Short-range repulsion between Rh and another atom"], "about": "The energy of two neutral atoms as they're pushed together, over that of the separate atoms in the same method. It sets how an ion scatters and slows in plasma etching, sputtering and implantation. Each value is that of the lowest electronic state found with the nuclei at rest. A real collision can be too fast to stay in that state, and can eject electrons, and in a solid the neighbours change the last few eV.", "method": "All-electron calculations in PySCF, spin-unrestricted, with scalar relativity (spin-free X2C), Gaussian nuclei, density fitting and no spin–orbit coupling. The basis is Dyall's uncontracted all-electron triple-zeta one, to which we added even-tempered diffuse functions, and d and f functions in its gaps. It has no counterpoise correction. Of the functionals, r²SCAN is the main one, and only ωB97M-V has a term for dispersion.", "search": "At each distance r²SCAN searched the spins and the numbers of filled σ, π, δ and φ orbitals, in the like double-zeta basis, with real orbitals and the symmetry C2v. It moved one electron at a time, tried the neighbouring distances' configurations and orbitals, and tried opposite spins on the two atoms. The other methods ranked up to twelve of its configurations within 2 eV of its lowest, in that basis. Its own lowest few and each of theirs were then run in the triple-zeta basis, where each method gives its lowest. They all start from r²SCAN's orbitals, so they can miss a state that it puts higher or lacks, as where Hartree–Fock would part the two spins further, or slide into another of the same symmetry. No solution's stability was tested, so one may be a saddle point, and too high. For each free atom, up to eight within 2 eV were run in every method. A d-block atom was also run from every high-spin filling of its s and d orbitals, and of their hybrids. Under about 100 eV, Hartree–Fock then made a like search of its own for the pair, and gives the lower of its two results. MP2 and CCSD(T) weren't run on that search's states.", "correlated_methods": "CCSD(T) is unrestricted MP2 in the triple-zeta basis, plus the difference between CCSD(T) and MP2 in the double-zeta one, without its highest empty orbitals. For the pair it's the lowest over the configurations that are lowest in r²SCAN, ωB97M-V or MP2. A run with an amplitude over 0.6 has broken down, and isn't counted, for the pair or for an atom. CCSD(T) also needs the same Hartree–Fock determinant in both bases. So under 100 eV it isn't given where a jump in the difference between their MP2 correlation energies suggests otherwise, as at about 0.2% of points. MP2 and CCSD(T) correlate the outer 34 of the 80 electrons, and are given only at distances where a gap still lies between those and the rest. In MP2 tests of four heavy pairs that freeze shallow shells, that raised the repulsion by up to 4% at 20 to 110 eV, and by up to 16% at a few eV.", "formulas": "ZBL, Kr–C and Molière aren't calculations of this pair. They're the general screened Coulomb formulas that simulators of sputtering and implantation use, with the last two on Firsov's screening length, as in SDTrimSP's manual (Mutzke et al., report IPP 2019-02).", "numerical_checks": "A sample of 89 pairs was searched again, about twice as widely. Atoms with open d shells are the hardest to search, and there is one such atom in 39 of those pairs, and two in 14. Of the sample's 1845 distances, the second search was over 0.05 eV lower at 5 (at worst by 0.08 eV, for Mg–La at 2.2 Å, or 4% of its energy of 2.11 eV), and the first at 4 (at worst by 0.12 eV, for Br–Zr at 2 Å, or 7.1% of its energy of -1.67 eV). At 24 test geometries of 12 pairs, a much finer grid, exact integrals on the same density, and dropping fewer nearly dependent functions each moved r²SCAN's repulsion by at most 0.004 eV, and at most 0.7%.", "lab_check": "This sort of pair hasn't been checked against measurements, which we have only for pairs of noble gases. Pairs of noble gases missed our check against 26 curves of 14 pairs, which were fitted to the scattering of fast beams between 1954 and 1974, and mostly come from one review (Leonas, Sov. Phys. Usp. 15, 266 (1973)). At the middles of those curves, from 0.4 to 78 eV, r²SCAN's closest approach is off by a mean 5.4% (the mark was 5%, the signed mean is +3.7% and the worst 13%), CCSD(T)'s by 5.4% and the ZBL formula's by 9.7%. In its changes between pairs, of a mean 0.61 Å, r²SCAN is off by 21% (the mark was a third), with the right sign in 219 of the 222 over 0.1 Å.", "doubts": ["Some of these results are doubtful; see the notes after them."], "free_atoms_in_r²SCAN": {"Br": {"spin": 1, "highest_filled_level_eV": -7.75}, "Rh": {"spin": 3, "highest_filled_level_eV": -4.94, "spin_in_other_methods": {"LDA": 1, "MP2": 1}}}, "energies_eV": [{"distance_Å": 0.3, "r²SCAN": 9667.4, "LDA": 9642.8, "PBE0": 9661.8, "ωB97M-V": 9667.3, "Hartree–Fock": 9680.3, "ZBL": 9833.0, "Kr–C": 9457.8, "Molière": 9983.0}, {"distance_Å": 0.35, "r²SCAN": 6476.8, "LDA": 6456.8, "PBE0": 6472.6, "ωB97M-V": 6477.1, "Hartree–Fock": 6487.2, "ZBL": 6600.6, "Kr–C": 6350.3, "Molière": 7004.6}, {"distance_Å": 0.4, "r²SCAN": 4567.1, "LDA": 4550.4, "PBE0": 4563.7, "ωB97M-V": 4567.3, "Hartree–Fock": 4576.3, "ZBL": 4585.1, "Kr–C": 4401.6, "Molière": 5069.9}, {"distance_Å": 0.45, "r²SCAN": 3266.2, "LDA": 3253.2, "PBE0": 3264.1, "ωB97M-V": 3266.6, "Hartree–Fock": 3274.8, "MP2": 3267.6, "CCSD(T)": 3269.2, "ZBL": 3273.6, "Kr–C": 3130.0, "Molière": 3751.8}, {"distance_Å": 0.5, "r²SCAN": 2322.7, "LDA": 2312.3, "PBE0": 2321.0, "ωB97M-V": 2322.9, "Hartree–Fock": 2328.2, "MP2": 2321.9, "CCSD(T)": 2323.4, "ZBL": 2390.0, "Kr–C": 2273.6, "Molière": 2822.1}, {"distance_Å": 0.6, "r²SCAN": 1263.8, "LDA": 1256.3, "PBE0": 1263.0, "ωB97M-V": 1264.2, "Hartree–Fock": 1268.4, "MP2": 1262.4, "CCSD(T)": 1263.7, "ZBL": 1342.2, "Kr–C": 1262.6, "Molière": 1652.8}, {"distance_Å": 0.7, "r²SCAN": 748.4, "LDA": 742.4, "PBE0": 748.0, "ωB97M-V": 748.8, "Hartree–Fock": 753.0, "MP2": 747.1, "CCSD(T)": 748.4, "ZBL": 794.4, "Kr–C": 739.1, "Molière": 999.2}, {"distance_Å": 0.8, "r²SCAN": 462.6, "LDA": 457.5, "PBE0": 462.3, "ωB97M-V": 462.9, "Hartree–Fock": 467.3, "MP2": 461.4, "CCSD(T)": 462.8, "ZBL": 488.8, "Kr–C": 449.8, "Molière": 617.4}, {"distance_Å": 0.9, "r²SCAN": 288.9, "LDA": 284.4, "PBE0": 288.8, "ωB97M-V": 289.3, "Hartree–Fock": 294.2, "MP2": 287.6, "CCSD(T)": 289.2, "ZBL": 310.1, "Kr–C": 281.7, "Molière": 387.7}, {"distance_Å": 1.0, "r²SCAN": 178.8, "LDA": 174.9, "PBE0": 178.6, "ωB97M-V": 179.0, "Hartree–Fock": 183.6, "MP2": 177.2, "CCSD(T)": 178.8, "ZBL": 201.8, "Kr–C": 180.3, "Molière": 246.6}, {"distance_Å": 1.1, "r²SCAN": 110.3, "LDA": 107.1, "PBE0": 110.3, "ωB97M-V": 110.8, "Hartree–Fock": 114.7, "MP2": 109.0, "CCSD(T)": 110.5, "ZBL": 134.1, "Kr–C": 117.3, "Molière": 158.4}, {"distance_Å": 1.2, "r²SCAN": 67.97, "LDA": 65.08, "PBE0": 68.12, "ωB97M-V": 68.64, "Hartree–Fock": 72.59, "MP2": 66.61, "CCSD(T)": 68.17, "ZBL": 90.92, "Kr–C": 77.3, "Molière": 102.6}, {"distance_Å": 1.3, "r²SCAN": 41.69, "LDA": 39.09, "PBE0": 41.86, "ωB97M-V": 42.29, "Hartree–Fock": 46.19, "MP2": 40.39, "CCSD(T)": 41.88, "ZBL": 62.72, "Kr–C": 51.43, "Molière": 66.94}, {"distance_Å": 1.4, "r²SCAN": 25.15, "LDA": 22.77, "PBE0": 25.33, "ωB97M-V": 25.68, "Hartree–Fock": 29.48, "MP2": 23.95, "CCSD(T)": 25.33, "ZBL": 43.97, "Kr–C": 34.49, "Molière": 43.93}, {"distance_Å": 1.5, "r²SCAN": 14.58, "LDA": 12.39, "PBE0": 14.78, "ωB97M-V": 15.05, "Hartree–Fock": 18.71, "MP2": 13.54, "CCSD(T)": 14.77, "ZBL": 31.28, "Kr–C": 23.28, "Molière": 28.97}, {"distance_Å": 1.6, "r²SCAN": 7.778, "LDA": 5.758, "PBE0": 7.987, "ωB97M-V": 8.192, "Hartree–Fock": 11.66, "MP2": 6.958, "CCSD(T)": 7.97, "ZBL": 22.55, "Kr–C": 15.79, "Molière": 19.19}, {"distance_Å": 1.8, "r²SCAN": 0.642, "LDA": -1.057, "PBE0": 0.849, "ωB97M-V": 0.928, "Hartree–Fock": 3.849, "MP2": 0.294, "CCSD(T)": 0.826, "ZBL": 12.14, "Kr–C": 7.363, "Molière": 8.52}, {"distance_Å": 2.0, "r²SCAN": -2.118, "LDA": -3.527, "PBE0": -1.947, "ωB97M-V": -1.982, "Hartree–Fock": 0.184, "MP2": -2.181, "CCSD(T)": -1.967, "ZBL": 6.8, "Kr–C": 3.48, "Molière": 3.83}, {"distance_Å": 2.2, "r²SCAN": -3.145, "LDA": -4.159, "PBE0": -2.986, "ωB97M-V": -3.101, "Hartree–Fock": -1.499, "MP2": -3.079, "CCSD(T)": -2.916, "ZBL": 3.929, "Kr–C": 1.662, "Molière": 1.739}], "closest_approach": {"about": "The turning point of a head-on collision with that energy in the centre-of-mass frame, by interpolating each method's energies.", "values": [{"energy_eV": 1, "distance_Å": {"r²SCAN": 1.783, "LDA": 1.716, "PBE0": 1.793, "ωB97M-V": 1.797, "Hartree–Fock": 1.94, "MP2": 1.766, "CCSD(T)": 1.792, "ZBL": 2.736, "Kr–C": 2.339, "Molière": 2.341}, "formulas'_errors_in_%_of_r²SCAN's_distance": {"ZBL": 53.4, "Kr–C": 31.1, "Molière": 31.3}, "of_the_methods_but_Hartree–Fock": {"spread_in_%_of_r²SCAN's_distance": 4.5, "against_ZBL": "all stop the atoms closer together"}}, {"energy_eV": 3, "distance_Å": {"r²SCAN": 1.711, "LDA": 1.66, "PBE0": 1.718, "ωB97M-V": 1.722, "Hartree–Fock": 1.835, "MP2": 1.694, "CCSD(T)": 1.717, "ZBL": 2.302, "Kr–C": 2.04, "Molière": 2.062}, "formulas'_errors_in_%_of_r²SCAN's_distance": {"ZBL": 34.5, "Kr–C": 19.2, "Molière": 20.5}, "of_the_methods_but_Hartree–Fock": {"spread_in_%_of_r²SCAN's_distance": 3.6, "against_ZBL": "all stop the atoms closer together"}}, {"energy_eV": 10, "distance_Å": {"r²SCAN": 1.562, "LDA": 1.531, "PBE0": 1.565, "ωB97M-V": 1.569, "Hartree–Fock": 1.631, "MP2": 1.548, "CCSD(T)": 1.565, "ZBL": 1.866, "Kr–C": 1.719, "Molière": 1.76}, "formulas'_errors_in_%_of_r²SCAN's_distance": {"ZBL": 19.4, "Kr–C": 10.1, "Molière": 12.7}, "of_the_methods_but_Hartree–Fock": {"spread_in_%_of_r²SCAN's_distance": 2.4, "against_ZBL": "all stop the atoms closer together"}}, {"energy_eV": 30, "distance_Å": {"r²SCAN": 1.366, "LDA": 1.35, "PBE0": 1.367, "ωB97M-V": 1.369, "Hartree–Fock": 1.396, "MP2": 1.358, "CCSD(T)": 1.367, "ZBL": 1.513, "Kr–C": 1.435, "Molière": 1.492}, "formulas'_errors_in_%_of_r²SCAN's_distance": {"ZBL": 10.7, "Kr–C": 5.1, "Molière": 9.2}, "of_the_methods_but_Hartree–Fock": {"spread_in_%_of_r²SCAN's_distance": 1.4, "against_ZBL": "all stop the atoms closer together"}}, {"energy_eV": 100, "distance_Å": {"r²SCAN": 1.12, "LDA": 1.114, "PBE0": 1.12, "ωB97M-V": 1.121, "Hartree–Fock": 1.13, "MP2": 1.118, "CCSD(T)": 1.121, "ZBL": 1.175, "Kr–C": 1.138, "Molière": 1.206}, "formulas'_errors_in_%_of_r²SCAN's_distance": {"ZBL": 4.9, "Kr–C": 1.6, "Molière": 7.6}, "of_the_methods_but_Hartree–Fock": {"spread_in_%_of_r²SCAN's_distance": 0.7, "against_ZBL": "all stop the atoms closer together"}}, {"energy_eV": 300, "distance_Å": {"r²SCAN": 0.892, "LDA": 0.889, "PBE0": 0.892, "ωB97M-V": 0.892, "Hartree–Fock": 0.896, "MP2": 0.891, "CCSD(T)": 0.892, "ZBL": 0.908, "Kr–C": 0.886, "Molière": 0.956}, "formulas'_errors_in_%_of_r²SCAN's_distance": {"ZBL": 1.7, "Kr–C": -0.6, "Molière": 7.2}, "of_the_methods_but_Hartree–Fock": {"spread_in_%_of_r²SCAN's_distance": 0.4, "against_ZBL": "all stop the atoms closer together"}}, {"energy_eV": 1000, "distance_Å": {"r²SCAN": 0.643, "LDA": 0.642, "PBE0": 0.643, "ωB97M-V": 0.643, "Hartree–Fock": 0.644, "MP2": 0.643, "CCSD(T)": 0.643, "ZBL": 0.655, "Kr–C": 0.643, "Molière": 0.7}, "formulas'_errors_in_%_of_r²SCAN's_distance": {"ZBL": 1.8, "Kr–C": -0.1, "Molière": 8.8}, "of_the_methods_but_Hartree–Fock": {"spread_in_%_of_r²SCAN's_distance": 0.2, "against_ZBL": "all stop the atoms closer together"}}, {"energy_eV": 3000, "distance_Å": {"r²SCAN": 0.4625, "LDA": 0.4619, "PBE0": 0.4624, "ωB97M-V": 0.4625, "Hartree–Fock": 0.4628, "MP2": 0.4621, "CCSD(T)": 0.4622, "ZBL": 0.4635, "Kr–C": 0.4565, "Molière": 0.4891}, "formulas'_errors_in_%_of_r²SCAN's_distance": {"ZBL": 0.2, "Kr–C": -1.3, "Molière": 5.8}, "of_the_methods_but_Hartree–Fock": {"spread_in_%_of_r²SCAN's_distance": 0.1, "against_ZBL": "all stop the atoms closer together"}}]}, "momentum_transfer_cross_section": {"about": "The classical scattering integral of 1 − cos θ over the impact area, at that energy in the centre-of-mass frame, by our own quadrature. A calculated curve counts only where it's positive, so the pair's attraction is left out. The nuclear stopping is the energy that the moving atom loses to one at rest, integrated over the impact area, and so is that area times half its loss in a head-on collision. It's for the elements' mean masses, and leaves out electronic stopping.", "values": [{"energy_eV": 100, "area_Å²": {"r²SCAN": 4.5, "LDA": 4.44, "PBE0": 4.5, "ωB97M-V": 4.51, "Hartree–Fock": 4.59, "MP2": 4.47, "CCSD(T)": 4.5, "ZBL": 5.05, "Kr–C": 4.69, "Molière": 5.2}, "formulas'_errors_in_%_of_r²SCAN's_area": {"ZBL": 12.2, "Kr–C": 4.3, "Molière": 15.5}, "nuclear_stopping": {"Br on Rh": {"energy_in_the_laboratory_eV": 178, "eV_Å²": {"r²SCAN": 393.0, "ZBL": 441.0}}, "Rh on Br": {"energy_in_the_laboratory_eV": 229, "eV_Å²": {"r²SCAN": 506.0, "ZBL": 568.0}}}}, {"energy_eV": 300, "area_Å²": {"r²SCAN": 2.95, "LDA": 2.93, "PBE0": 2.94, "ωB97M-V": 2.95, "Hartree–Fock": 2.97, "MP2": 2.94, "CCSD(T)": 2.95, "ZBL": 3.08, "Kr–C": 2.93, "Molière": 3.37}, "formulas'_errors_in_%_of_r²SCAN's_area": {"ZBL": 4.6, "Kr–C": -0.5, "Molière": 14.4}, "nuclear_stopping": {"Br on Rh": {"energy_in_the_laboratory_eV": 533, "eV_Å²": {"r²SCAN": 773.0, "ZBL": 808.0}}, "Rh on Br": {"energy_in_the_laboratory_eV": 686, "eV_Å²": {"r²SCAN": 995.0, "ZBL": 1040.0}}}}, {"energy_eV": 1000, "area_Å²": {"r²SCAN": 1.63, "LDA": 1.62, "PBE0": 1.62, "ωB97M-V": 1.63, "Hartree–Fock": 1.63, "MP2": 1.62, "CCSD(T)": 1.63, "ZBL": 1.67, "Kr–C": 1.6, "Molière": 1.9}, "formulas'_errors_in_%_of_r²SCAN's_area": {"ZBL": 2.5, "Kr–C": -1.5, "Molière": 16.6}, "nuclear_stopping": {"Br on Rh": {"energy_in_the_laboratory_eV": 1776, "eV_Å²": {"r²SCAN": 1420.0, "ZBL": 1460.0}}, "Rh on Br": {"energy_in_the_laboratory_eV": 2288, "eV_Å²": {"r²SCAN": 1830.0, "ZBL": 1880.0}}}}, {"energy_eV": 3000, "area_Å²": {"r²SCAN": 0.852, "LDA": 0.849, "PBE0": 0.851, "ωB97M-V": 0.852, "Hartree–Fock": 0.852, "MP2": 0.851, "CCSD(T)": 0.851, "ZBL": 0.87, "Kr–C": 0.842, "Molière": 0.988}, "formulas'_errors_in_%_of_r²SCAN's_area": {"ZBL": 2.2, "Kr–C": -1.2, "Molière": 16.1}, "nuclear_stopping": {"Br on Rh": {"energy_in_the_laboratory_eV": 5329, "eV_Å²": {"r²SCAN": 2230.0, "ZBL": 2280.0}}, "Rh on Br": {"energy_in_the_laboratory_eV": 6864, "eV_Å²": {"r²SCAN": 2880.0, "ZBL": 2940.0}}}}]}, "electronic_states": {"about": "In r²SCAN. The screening is the energy as a share of the bare nuclei's repulsion. The spin is the excess of electrons with one spin over those with the other, or 2S. Where S² is well over S(S + 1), the determinant mixes several spin states, and its spin needn't be the true ground state's. Other methods' spins are given where their lowest configuration's differs. A dipole is positive if the second atom's end is. The next configuration's energy is over the lowest's, and is given only where one that was run lies within 1 eV. It has to differ in its numbers of σ, π, δ or φ electrons, or of doubly filled orbitals.", "values": [{"distance_Å": 0.3, "screening": 0.128, "electrons": "30 σ, 36 π, 12 δ, 2 φ", "spin": 0, "S²": 1.0, "highest_filled_level_eV": -5.03, "dipole_D": -2.2, "spin_in_other_methods": {"LDA": 2, "PBE0": 2, "ωB97M-V": 2, "Hartree–Fock": 2}, "next_configuration_eV": 0.91, "starts_tried": 13}, {"distance_Å": 0.35, "screening": 0.1, "electrons": "30 σ, 36 π, 12 δ, 2 φ", "spin": 0, "S²": 1.0, "highest_filled_level_eV": -0.22, "dipole_D": -1.94, "spin_in_other_methods": {"LDA": 2, "PBE0": 2, "ωB97M-V": 2, "Hartree–Fock": 2}, "starts_tried": 18}, {"distance_Å": 0.4, "screening": 0.0806, "electrons": "31 σ, 36 π, 12 δ, 1 φ", "spin": 2, "S²": 2.0, "highest_filled_level_eV": -0.98, "dipole_D": 0.08, "spin_in_other_methods": {"LDA": 0, "PBE0": 0, "ωB97M-V": 0, "Hartree–Fock": 0}, "next_configuration_eV": 0.15, "starts_tried": 13}, {"distance_Å": 0.45, "screening": 0.0648, "electrons": "32 σ, 36 π, 12 δ", "spin": 0, "S²": 0.0, "highest_filled_level_eV": -5.91, "dipole_D": -1.67, "starts_tried": 7}, {"distance_Å": 0.5, "screening": 0.0512, "electrons": "32 σ, 36 π, 12 δ", "spin": 0, "S²": 0.0, "highest_filled_level_eV": -6.73, "dipole_D": -1.09, "starts_tried": 5}, {"distance_Å": 0.6, "screening": 0.0334, "electrons": "32 σ, 36 π, 12 δ", "spin": 0, "S²": 0.0, "highest_filled_level_eV": -5.91, "dipole_D": -1.3, "starts_tried": 5}, {"distance_Å": 0.7, "screening": 0.0231, "electrons": "32 σ, 36 π, 12 δ", "spin": 0, "S²": 0.0, "highest_filled_level_eV": -6.18, "dipole_D": -1.62, "starts_tried": 5}, {"distance_Å": 0.8, "screening": 0.0163, "electrons": "32 σ, 36 π, 12 δ", "spin": 0, "S²": 0.0, "highest_filled_level_eV": -6.41, "dipole_D": -1.14, "starts_tried": 6}, {"distance_Å": 0.9, "screening": 0.0115, "electrons": "32 σ, 36 π, 12 δ", "spin": 0, "S²": 0.0, "highest_filled_level_eV": -5.95, "dipole_D": 0.46, "starts_tried": 9}, {"distance_Å": 1.0, "screening": 0.00788, "electrons": "32 σ, 36 π, 12 δ", "spin": 0, "S²": 0.0, "highest_filled_level_eV": -5.16, "dipole_D": 1.1, "next_configuration_eV": 0.17, "starts_tried": 11}, {"distance_Å": 1.1, "screening": 0.00535, "electrons": "33 σ, 35 π, 12 δ", "spin": 2, "S²": 2.01, "highest_filled_level_eV": -4.75, "dipole_D": -0.02, "next_configuration_eV": 0.14, "starts_tried": 11}, {"distance_Å": 1.2, "screening": 0.0036, "electrons": "34 σ, 34 π, 12 δ", "spin": 2, "S²": 2.01, "highest_filled_level_eV": -5.19, "dipole_D": -0.07, "next_configuration_eV": 0.51, "starts_tried": 11}, {"distance_Å": 1.3, "screening": 0.00239, "electrons": "34 σ, 34 π, 12 δ", "spin": 2, "S²": 2.01, "highest_filled_level_eV": -5.4, "dipole_D": 0.42, "next_configuration_eV": 0.89, "starts_tried": 14}, {"distance_Å": 1.4, "screening": 0.00155, "electrons": "34 σ, 34 π, 12 δ", "spin": 2, "S²": 2.01, "highest_filled_level_eV": -5.48, "dipole_D": 0.71, "starts_tried": 14}, {"distance_Å": 1.5, "screening": 0.000964, "electrons": "34 σ, 34 π, 12 δ", "spin": 2, "S²": 2.01, "highest_filled_level_eV": -5.46, "dipole_D": 0.9, "next_configuration_eV": 0.97, "starts_tried": 16}, {"distance_Å": 1.6, "screening": 0.000549, "electrons": "34 σ, 34 π, 12 δ", "spin": 2, "S²": 2.01, "highest_filled_level_eV": -5.4, "dipole_D": 1.08, "next_configuration_eV": 0.8, "starts_tried": 16}, {"distance_Å": 1.8, "screening": 5.09e-05, "electrons": "34 σ, 34 π, 12 δ", "spin": 2, "S²": 2.01, "highest_filled_level_eV": -5.26, "dipole_D": 1.6, "next_configuration_eV": 0.35, "starts_tried": 19}, {"distance_Å": 2.0, "screening": -0.000187, "electrons": "34 σ, 34 π, 12 δ", "spin": 2, "S²": 2.01, "highest_filled_level_eV": -5.13, "dipole_D": 2.37, "next_configuration_eV": 0.02, "starts_tried": 20}, {"distance_Å": 2.2, "screening": -0.000305, "electrons": "34 σ, 35 π, 11 δ", "spin": 2, "S²": 2.01, "highest_filled_level_eV": -5.4, "dipole_D": 3.59, "next_configuration_eV": 0.08, "starts_tried": 21}]}, "convergence_with_the_basis": [{"distance_Å": 0.45, "r²SCAN_eV": {"double_zeta": 3293.3, "triple_zeta": 3266.2, "quadruple_zeta": 3263.0}, "triple_over_quadruple_in_%": 0.1}, {"distance_Å": 0.9, "r²SCAN_eV": {"double_zeta": 291.1, "triple_zeta": 288.9, "quadruple_zeta": 287.9}, "triple_over_quadruple_in_%": 0.4}, {"distance_Å": 1.4, "r²SCAN_eV": {"double_zeta": 25.66, "triple_zeta": 25.15, "quadruple_zeta": 25.07}, "triple_over_quadruple_in_%": 0.3}, {"distance_Å": 1.6, "r²SCAN_eV": {"double_zeta": 8.02, "triple_zeta": 7.778, "quadruple_zeta": 7.741}, "triple_over_quadruple_in_%": 0.5}], "against_VASP": {"about": "How close VASP's PAW files can come. These are other runs than those above: r²SCAN without spin and with Fermi smearing of 0.3 eV, for the pair and its atoms, so that both codes treat spin and occupations alike. The values are free energies. VASP had its PBE-made files, a cubic box of 11 Å and the stated cutoff. Its error is against PySCF with all electrons, and includes those of its frozen cores, its overlapping spheres, its cutoff and its box, and that of PySCF's basis. The box's reached 3.5% in tests with Cs, at 3 eV. VASP's error is given as a percentage only where the all-electron repulsion is over 3 eV. A null is a run that didn't converge or finish, as VASP's may not where its spheres overlap far.", "values": [{"distance_Å": 1.0, "all_electrons_eV": 178.5, "VASP_eV": {"Br and Rh at 400 eV": 109.8, "Br and Rh_pv at 400 eV": 135.2, "Br_GW and Rh_sv_GW at 900 eV": 137.2}, "error_in_%": {"Br and Rh at 400 eV": -38.5, "Br and Rh_pv at 400 eV": -24.2, "Br_GW and Rh_sv_GW at 900 eV": -23.1}}, {"distance_Å": 1.1, "all_electrons_eV": 110.0, "VASP_eV": {"Br and Rh at 400 eV": 77.01, "Br and Rh_pv at 400 eV": 89.36, "Br_GW and Rh_sv_GW at 900 eV": 89.69}, "error_in_%": {"Br and Rh at 400 eV": -30.0, "Br and Rh_pv at 400 eV": -18.8, "Br_GW and Rh_sv_GW at 900 eV": -18.5}}, {"distance_Å": 1.2, "all_electrons_eV": 67.9, "VASP_eV": {"Br and Rh at 400 eV": 54.34, "Br and Rh_pv at 400 eV": 59.44, "Br_GW and Rh_sv_GW at 900 eV": 58.69}, "error_in_%": {"Br and Rh at 400 eV": -20.0, "Br and Rh_pv at 400 eV": -12.5, "Br_GW and Rh_sv_GW at 900 eV": -13.6}}, {"distance_Å": 1.3, "all_electrons_eV": 41.71, "VASP_eV": {"Br and Rh at 400 eV": 37.49, "Br and Rh_pv at 400 eV": 38.83, "Br_GW and Rh_sv_GW at 900 eV": 37.86}, "error_in_%": {"Br and Rh at 400 eV": -10.1, "Br and Rh_pv at 400 eV": -6.9, "Br_GW and Rh_sv_GW at 900 eV": -9.2}}, {"distance_Å": 1.4, "all_electrons_eV": 25.19, "VASP_eV": {"Br and Rh at 400 eV": 24.38, "Br and Rh_pv at 400 eV": 24.38, "Br_GW and Rh_sv_GW at 900 eV": 23.75}, "error_in_%": {"Br and Rh at 400 eV": -3.2, "Br and Rh_pv at 400 eV": -3.2, "Br_GW and Rh_sv_GW at 900 eV": -5.7}}, {"distance_Å": 1.5, "all_electrons_eV": 14.62, "VASP_eV": {"Br and Rh at 400 eV": 14.66, "Br and Rh_pv at 400 eV": 14.47, "Br_GW and Rh_sv_GW at 900 eV": 14.16}, "error_in_%": {"Br and Rh at 400 eV": 0.3, "Br and Rh_pv at 400 eV": -1.0, "Br_GW and Rh_sv_GW at 900 eV": -3.2}}, {"distance_Å": 1.6, "all_electrons_eV": 7.81, "VASP_eV": {"Br and Rh at 400 eV": 7.92, "Br and Rh_pv at 400 eV": 7.825, "Br_GW and Rh_sv_GW at 900 eV": 7.673}, "error_in_%": {"Br and Rh at 400 eV": 1.4, "Br and Rh_pv at 400 eV": 0.2, "Br_GW and Rh_sv_GW at 900 eV": -1.7}}, {"distance_Å": 1.8, "all_electrons_eV": 0.595, "VASP_eV": {"Br and Rh at 400 eV": 0.6, "Br and Rh_pv at 400 eV": 0.603, "Br_GW and Rh_sv_GW at 900 eV": 0.563}}, {"distance_Å": 2.0, "all_electrons_eV": -2.249, "VASP_eV": {"Br and Rh at 400 eV": -2.272, "Br and Rh_pv at 400 eV": -2.261, "Br_GW and Rh_sv_GW at 900 eV": -2.269}}, {"distance_Å": 2.2, "all_electrons_eV": -3.156, "VASP_eV": {"Br and Rh at 400 eV": -3.183, "Br and Rh_pv at 400 eV": -3.161, "Br_GW and Rh_sv_GW at 900 eV": -3.165}}]}, "notes_on_the_results": {"doubts": ["At 0.35, 0.4 Å the outermost electron's level is bound by under 1 eV, if at all, so the basis may hold it too tightly."]}, "run_times": ["a free atom's levels in PySCF, in r²SCAN and then Hartree–Fock, to choose its frozen core, 2 runs (1 atoms): 5 to 23 s each on 16 vCPUs (AMD EPYC).", "all-electron runs of a free atom in PySCF: a search of its configurations in r²SCAN, and then LDA, PBE0, ωB97M-V, Hartree–Fock, MP2 and CCSD(T), 2 runs (1 atoms): 13 to 159 s each on 16 vCPUs (AMD EPYC, Intel Xeon).", "all-electron runs of the pair at each distance in PySCF: a search of its configurations in r²SCAN, and then LDA, PBE0, ωB97M-V, Hartree–Fock, MP2 and CCSD(T) (2 atoms): 5,174 s on 32 vCPUs (Intel Xeon).", "a search of the pair's configurations, in all-electron Hartree–Fock in PySCF (2 atoms): 2,095 s on 16 vCPUs (AMD EPYC).", "all-electron runs of a free atom in PySCF, from each high-spin filling of its s and d orbitals: r²SCAN, LDA, PBE0, ωB97M-V, Hartree–Fock, MP2 and CCSD(T) (1 atoms): 159 s on 16 vCPUs (AMD EPYC).", "all-electron r²SCAN single points without spin in PySCF, of the pair and its atoms (2 atoms): 157 s on 16 vCPUs (AMD EPYC)."]}